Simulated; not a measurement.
{"formula": "EuZnGeS4", "space_group": "Fddd", "property": "the f ion's valence, multiplet and levels, and the gap that they leave", "method": {"name": "the Hubbard-I limit, starting from the crystal as relaxed in r²SCAN", "program": "Elk 10.2.4; Quantum ESPRESSO 7.5 for the free ion's tabulated level and orbital", "run_in": "PBEsol", "as_run": ["Hubbard-I limit, from all-electron PBEsol without spin in Elk, with Eu's 4f electrons held in its core. The model omits their mixing with the bands, and their crystal field. The count is changed on every Eu at once, so a dilute one's levels may differ."], "by_quantity": ["band gap: PBEsol with Hubbard-I f levels; probably, if the other bands' is wider than in PBEsol", "effective moment of the f ion: the free ion's multiplets, at 300 K", "valence of the f ion: Hubbard-I limit"], "in_general": "All-electron PBEsol holds the f electrons in the core. Half an electron more or fewer gives the energy to gain or lose one. The free ion's multiplets are added, scaled to the lanthanides' measured spectra and ionisation energies (NIST). Mixing, crystal field and relaxation are left out. The loss energy is within 0.4 eV of EuO's and Ce₂O₃'s measured gaps, the gain energy 1 eV under Eu₂O₃'s (arXiv:1203.6771, cond-mat/0503667). Elk gives the crystal's levels, Quantum ESPRESSO the free ion's level and orbital, and TRIQS its multiplets. Our own scripts integrate the orbital's repulsion, add these up and choose the valence.", "caveats": ["The ground state's runs didn't search the filling of the open d or f shell, so a state of lower energy, perhaps with a gap, may have been missed.", "The f level, and any gap that it sets, moves by about 0.3 eV with the size of the sphere in which the f electrons are held.", "Its measured Zn–S and Ge–S bonds are about equally long, so Zn and Ge are probably mixed in the real crystal. Here they are ordered."]}, "notes": ["Hubbard-I limit, from all-electron PBEsol without spin in Elk, with Eu's 4f electrons held in its core. The model omits their mixing with the bands, and their crystal field. The count is changed on every Eu at once, so a dilute one's levels may differ.", "The free ion's ground multiplet is ⁸S7/2, with g = 1.99 and a saturated moment of 7.0 μB, and the next lies 3.2 eV higher. Its effective moment at 300 K is 7.9 μB."], "structure": {"origin_choice": 2, "cell": {"a": 12.191, "b": 20.428, "c": 20.531}, "sites": [["Eu", "8a", 0.125, 0.125, 0.125], ["Eu", "8b", 0.125, 0.125, 0.625], ["Eu", "16g", 0.125, 0.125, 0.3695], ["Zn", "32h", 0.0873, 0.2958, 0.2467], ["Ge", "32h", 0.1304, 0.2598, 0.7526], ["S", "32h", 0.0086, -0.0012, 0.9115], ["S", "32h", 0.0053, 0.2505, 0.6684], ["S", "32h", 0.0094, 0.344, 0.4998], ["S", "32h", 0.0176, 0.0795, 0.751]], "relaxed_in": "r²SCAN", "starting_structure": "a measured one from the Crystallography Open Database"}, "values": {"f_ion's_valence_in_the_Hubbard-I_limit": 2, "energy_to_lift_an_f_electron_into_the_empty_bands_in_the_Hubbard-I_limit_in_eV": 1.8, "energy_to_bring_an_electron_from_the_filled_bands_into_the_f_shell_in_the_Hubbard-I_limit_in_eV": null, "gap_in_the_Hubbard-I_limit_where_it_is_zero_or_a_4f_level_sets_it_in_eV": "1.8 (probably, if the other bands' is wider than in PBEsol)", "PBEsol_gap_of_the_bands_other_than_f_at_the_valence_in_the_Hubbard-I_limit_in_eV": 0.9, "free_f_ion's_effective_moment_at_300_K_in_μB": 7.9}, "notes_on_the_results": {"notes": ["Eu is divalent here, with seven 4f electrons. For each Eu, it would cost 1.8 eV to lift one into the empty bands. The cost of adding one to a divalent ion is too high to be calculated.", "With divalent Eu, the other bands have a gap of 0.9 eV, which PBEsol usually makes 1 to 2 eV too small. Since the other bands' true gap is wider, the smallest is probably that from 4f to the empty bands, here 1.8 eV."], "on_the_method": {"caveats": ["Since the other bands' true gap is wider, the smallest is probably that from 4f to the empty bands, here 1.8 eV."]}}, "run_times": {"this_calculation": ["Elk, PBEsol all-electron ground state with f electrons in the core, 2 runs (56 atoms): 1.7 to 4.1 h each on 16 vCPUs."]}}